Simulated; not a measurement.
{"formula": "Y2AgIn2", "space_group": "P4/mbm", "property": "electric field gradients and quadrupole couplings", "method": {"name": "r²SCAN", "program": "dft", "known_error": "In our tests on 74 crystals, none a known magnet or with a U, 83 quadrupole couplings lay typically 10% from the measured ones, but small ones can be far off, and in four salts with nearly degenerate d orbitals Fe's Mössbauer splittings were mostly 1.6 to 3 times too large."}, "notes": ["The gradients are for atoms at rest. Vzz is the tensor's principal value of largest size. A coupling is the size of eQVzz/h, for the isotope's tabulated quadrupole moment Q (Stone, IAEA, INDC(NDS)-0833, 2021).", "Spin–orbit coupling is left out, which can move the gradients at and beside In. In our tests it moved some heavy elements' by next to nothing, and Bi's in Bi₂Se₃ by over half.", "The gradients are those of the magnetic state, whose order, uneven filling of the orbitals or slight distortion can give a site a gradient or an asymmetry that the structure's symmetry forbids. Where it makes a site's atoms differ, the largest is given. An NQR line leaves out the hyperfine field of that order, which would split it."], "caution": "Some of these results are doubtful; see the notes after them.", "structure": {"cell": {"a": 7.356, "c": 4.72}, "sites": [["Y", "4g", 0.1663, 0.6663, 0], ["Ag", "2b", 0, 0, 0.5], ["In", "4h", 0.3601, 0.8601, 0.5]], "relaxed_in": "r²SCAN", "starting_structure": "a calculated one from the Alexandria database"}, "values": {"sites": {"Y": {"Vzz_1e21_V_per_m2": -5.51, "asymmetry": 0.57}, "Ag": {"Vzz_1e21_V_per_m2": 3.22, "asymmetry": 0.0}, "In": {"Vzz_1e21_V_per_m2": -14.4, "asymmetry": 0.17, "Vzz_axis": "along c", "isotope": "115In", "quadrupole_coupling_size_MHz": 270, "highest_NQR_line_MHz": 44.9}}}, "ground_state": {"method": "r²SCAN", "program": "dft", "energy_above_hull_meV_per_atom": 71, "magnetic_order": "ferromagnetic", "kind_of_order_is_decided_in_this_method": false}, "notes_on_the_results": {"notes": ["By Löwdin's projections, In's p orbital along the axis of Vzz holds 1.03 electrons, and the two across it 0.80 each on average. These counts move charge from anions to cations, so they compare only between sites with like neighbours, and to about 0.03 electron. In our tests such counts followed large changes of a gradient, but not always those of about 10%.", "At Y and Ag, a coarser mesh of k-points may change the gradient by up to a quarter, or by 0.04 × 10²¹ V/m² where it is small.", "The remaining notes are on the crystal's structure and ground state.", "The magnetic order is undecided, since the lowest states are too close to rank with confidence. DFT often gives a metal weak moments that the real one lacks, so this one's may not be real."]}, "run_times": {"this_property": ["r²SCAN single point with electric field gradients, 2 runs (10 atoms, spin-polarised): 18 s (720 k-points) and 42 s (1,536 k-points) on 16 vCPUs (AMD EPYC).", "r²SCAN single point (10 atoms, 350 k-points, spin-polarised): 26 s on 16 vCPUs (AMD EPYC).", "Together these used 23 vCPU-minutes."]}}